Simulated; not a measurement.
{"step": "Ti(NH2)Br4* → Ti(NH)Br4* + H*", "face": "TiN(100)", "about": "Part of a network of reactions for the thermal atomic layer deposition of TiN on itself. The slab was cut from the crystal at rev-vdW-DF2's lattice (a = 4.230 Å), and is 6.4 Å thick, with its lowest 50% of atoms held and N and Ti outermost. In rev-vdW-DF2 it had the lowest surface energy of 6 endings with the film's own formula, of 6 low-index faces that aren't polar, each in its smallest cell. In rev-vdW-DF2's tests of this slab with Cl, CO and an adatom, a finer k-mesh than the energies' moved an energy of adsorption by up to 0.03 eV (1.4%), a wider cell (where the site was the same) by 0.010 eV (0.5%), and more held layers by 0.12 eV (6.2%), where the percentages are of those energies' mean size. Its low work function can bring the program's warning of density in the vacuum, but 7.5 Å more vacuum moved the energies of NH₃, NH₂ and Br by under 0.001 eV (0.1% of their binding). Vibrations are taken on a rigid slab, so by the reduced mass the stretch of a bond to one of its N, other than H's, can be a quarter or more too low.", "method": "Plane-wave PAW DFT in our DFT code. rev-vdW-DF2 made the structures and vibrations, from starts that learned potentials proposed, and r²SCAN+rVV10, optB88-vdW and RPBE are single points on those structures. optB88-vdW is close kin to rev-vdW-DF2, so their agreement shows little, and RPBE has no dispersion, so it binds large fragments too weakly. A star marks what is adsorbed. Each fragment is alone in its cell on a clean face, where a film that grows is crowded and rough. Energies are electronic, with no zero-point energy unless they say so. The slab is Ti48N48, with its lowest 48 atoms held, in a cell of 1.07 nm² by 25 Å, with a dipole correction. Its k-mesh is 2×2 shifted for structures and 3×3 for energies, which are extrapolated from a Gaussian smearing of 0.2 eV. Each energy had a search for lower electronic states. rev-vdW-DF2's also tested for a magnet, and the other methods have spin only where it found one. Wavenumbers are with the slab held still, so by the reduced mass the stretch of a bond to one of its atoms is too low, by up to about half where that atom is much the lighter. Reactants and products are each at their lowest found, and apart, from runs that aren't among those timed here. Atoms count as bonded within 1.22 times the sum of their covalent radii plus 0.1 Å, and hollows of different stacking aren't told apart.", "search": "The learned potential PET-MAD began 18 scans and 40 guesses with the bonds half made, and refined the lowest, which it also tried at 24 other places. Another learned potential climbed from 32 copies of the lowest tops. DFT tried 1 of the lowest paths, and a lower one may exist. Moves between sites and conformers are taken to be faster than the step. One calculator jumped between all these structures, which is the likely cause of any warning on its trajectory's energy.", "known_errors": ["Against 15 barriers of small molecules on Ru, Rh, Ir and NiAl, derived from measurements (three are those of functionals that match molecular beams, one of them RPBE), the mean absolute error was 0.41 eV (46% of the mean size) in rev-vdW-DF2, 0.50 (55%) in r²SCAN+rVV10, 0.35 (39%) in optB88-vdW and 0.16 (18%) in RPBE. On average rev-vdW-DF2 put the 7 from the gas 0.56 eV (77%) too low, the 5 splittings on the surface 0.29 eV (31%) too low and the 3 recombinations 0.28 eV (22%) too high. In rev-vdW-DF2, 29 differences between them of over 0.2 eV (0.87 on average) were 58% off, and 86% had the right sign. So rev-vdW-DF2 missed our pass mark (0.2 eV and 25%, with differences under 50% off and 85% right in sign). RPBE met it. Trends between faces are barely tested. No measured case had a halogen, a precursor or a large ligand, or was on Mo or a silicide.", "In all 26 whole reactions that were checked against tabulated enthalpies (of metal halides, carbonyls and RuO₄), all four methods put the way from the gaseous precursor to the film too far uphill, by a mean 1.6 to 1.9 eV a molecule (47% to 57% of the mean size). Their spread doesn't show this error, and how it's shared among the steps is unknown.", "A random 162 steps were searched again on PET-MAD alone, about three times as hard and from another seed. In rev-vdW-DF2 its top was over 0.1 eV lower (about 14% of a typical barrier) in 24, and that much higher in 11. Only 10 of the lower ones were converged saddles that lead to the products, and those were at most 0.5 eV lower.", "As a test of the program alone, VASP made r²SCAN+rVV10 single points on the same structures for 1099 steps of smaller fragments without spin. Its barriers differed from our DFT code's by a mean 0.004 eV (0.6% of their mean size), and by at most 0.03."], "outcome": "The top is a saddle that was converged on DFT's forces, with a negative curvature along its mode. DFT relaxations from its two sides gave the structures before and after it. Those could stop at 0.05 eV/Å, so either may be a shelf and no true minimum.", "top_above_the_reactants_eV": {"rev-vdW-DF2": 1.26, "r²SCAN+rVV10": 1.31, "optB88-vdW": 1.32, "RPBE": 1.35, "range": "0.09 eV, 7% of their mean size (0.06 eV without RPBE)"}, "reaction_energy_eV": {"rev-vdW-DF2": 0.83, "r²SCAN+rVV10": 0.68, "optB88-vdW": 0.72, "RPBE": 0.74, "range": "0.15 eV, 20% of their mean size (0.15 eV without RPBE)", "signs": "agree"}, "rates": {"about": "By transition-state theory, at kT/h over the highest in free energy of the top and the two sides, with no tunnelling, diffusion or count of equivalent paths. Where two fragments meet, a constant is per site, and is to be multiplied by both coverages. The adsorbate's atoms vibrate harmonically on a rigid slab, with imaginary modes and those under 50 cm⁻¹ raised to that, which understates the entropy of what is loosely bound.", "°C": [200, 300, 400], "forward": {"rev-vdW-DF2_zero_point_change_to_the_top_eV": -0.16, "rev-vdW-DF2_prefactor_over_the_top_at_300_°C_per_s": "4.4e+12", "log10_rate_constant_per_s": {"rev-vdW-DF2": [0.8, 2.9, 4.4], "r²SCAN+rVV10": [0.3, 2.5, 4.0], "optB88-vdW": [0.2, 2.4, 3.9], "RPBE": [-0.1, 2.2, 3.8], "range": [0.9, 0.7, 0.6], "range_without_RPBE": [0.6, 0.5, 0.5]}}, "backward": {"rev-vdW-DF2_zero_point_change_to_the_top_eV": 0.03, "rev-vdW-DF2_prefactor_over_the_top_at_300_°C_per_s": "3.1e+12", "log10_rate_constant_per_s": {"rev-vdW-DF2": [7.6, 8.4, 9.0], "r²SCAN+rVV10": [5.5, 6.7, 7.6], "optB88-vdW": [5.8, 6.9, 7.7], "RPBE": [5.8, 7.0, 7.8], "range": [2.1, 1.7, 1.4], "range_without_RPBE": [2.1, 1.7, 1.4]}}}, "in_rev-vdW-DF2": {"apart": {"Ti(NH2)Br4*": "Ti to 1 N and 4 Ti; Br to 1 Ti (×3); N to 1 Ti", "Ti(NH)Br4*": "Ti to 1 N and 4 Ti; Br to 1 Ti (×3); N to 1 Ti", "H*": "H to 1 Ti"}, "along_the_path": {"before": {"eV_against_the_top_on_the_structures_mesh": -1.26, "parting_N6–H7_Å": 1.02, "bonded": "Ti to 1 N and 4 Ti; Br to 1 Ti (×3); N to 1 Ti"}, "top": {"eV_against_the_top_on_the_structures_mesh": 0.0, "parting_N6–H7_Å": 1.41, "bonded": "Ti to 1 N and 4 Ti; Br to 1 Ti (×3); N to 1 Ti; H to 1 N and 1 Ti"}, "after": {"eV_against_the_top_on_the_structures_mesh": -0.29, "parting_N6–H7_Å": 2.18, "bonded": "Ti to 1 N and 4 Ti; Br to 1 Ti (×3); N to 1 Ti; H to 1 N"}}, "at_the_top": {"bonds_to_the_slab_Å": {"Ti1–N(s)": [2.19], "Ti1–Ti(s)": [3.05, 3.19, 3.27, 3.35], "Br2–Ti(s)": [2.61], "Br4–Ti(s)": [2.6], "Br5–Ti(s)": [2.59], "N6–Ti(s)": [2.05], "H7–N(s)": [1.26], "H7–Ti(s)": [2.05]}, "own_bonds_Å": {"Ti1–Br2": 2.61, "Ti1–Br3": 2.45, "Ti1–Br4": 2.74, "Ti1–Br5": 2.59, "Ti1–N6": 1.91, "N6–H8": 1.02}, "bader_charge_e": -0.98, "bader_charges_e": {"Ti1": 1.81, "Br2": -0.57, "Br3": -0.53, "Br4": -0.62, "Br5": -0.57, "N6": -1.29, "H7": 0.42, "H8": 0.38}, "work_function_eV": {"clean": 3.17, "with_it": 5.28}, "d_band_centre_of_the_bonded_atoms_when_clean_eV": 0.79, "largest_move_of_a_slab_atom_Å": 0.21, "wavenumbers_cm-1": "1380i 46 50 54 63 89 105 108 113 135 145 149 158 197 238 275 328 497 586 629 716 1124 1419 3406", "structure_Å": "Ti1 0.00 0.00 2.35; Br2 -0.91 2.44 2.54; Br3 0.35 0.07 4.77; Br4 -2.65 -0.64 2.59; Br5 0.40 -2.55 2.55; N6 1.74 0.69 1.97; H7 1.58 1.82 1.14; H8 2.46 0.84 2.69; Ti(s) 0.19 -2.26 -0.01; Ti(s) -0.72 2.01 -0.03; Ti(s) 1.94 0.16 0.00; Ti(s) -2.33 -0.56 0.01; N(s) -0.21 -0.11 0.17; N(s) 1.45 2.43 0.04"}}, "run_times": ["a search for a fragment's poses with the learned potential PET-MAD (104 atoms): 344 s on 16 vCPUs (AMD EPYC).", "a search for a step's saddles with the learned potential PET-MAD (104 atoms): 803 s on 16 vCPUs (Intel Xeon).", "rev-vdW-DF2 search for a saddle and its ends in our DFT code, with the learned potential PET-MAD choosing the steps (104 atoms): 1,028 s on 16 vCPUs (Intel Xeon).", "rev-vdW-DF2 relaxation of a slab in our DFT code (96 atoms): 72 s on 16 vCPUs (Intel Xeon).", "rev-vdW-DF2 single point on a slab in our DFT code, with a search for lower electronic states, 3 runs (96 to 104 atoms): 53 to 685 s each on 16 vCPUs (AMD EPYC, Intel Xeon).", "r²SCAN+rVV10 single point on a slab in our DFT code, with a search for lower electronic states, 2 runs (96 to 104 atoms): 141 to 174 s each on 16 vCPUs (AMD EPYC).", "optB88-vdW single point on a slab in our DFT code, with a search for lower electronic states, 2 runs (96 to 104 atoms): 53 to 186 s each on 16 vCPUs (AMD EPYC, Intel Xeon).", "RPBE single point on a slab in our DFT code, with a search for lower electronic states, 2 runs (96 to 104 atoms): 79 to 125 s each on 16 vCPUs (Intel Xeon).", "searches for saddles and their ends with a learned potential, and not DFT (104 atoms): 24 s on one shared H100.", "rev-vdW-DF2 force constants of an adsorbate by finite differences in our DFT code, 2 runs (104 atoms): 321 to 2,167 s each on 16 vCPUs (AMD EPYC, Intel Xeon)."]}